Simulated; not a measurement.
{"formula": "LiSrP", "space_group": "P6_3/mmc", "property": "surface energy and band edges", "of": {"face": "(0 0 0 1)", "termination": "half a plane of Sr, with LiP at 2.01 Å beneath it as cut"}, "method": {"name": "r²SCAN on a slab, with HSE06 for the band edges that are marked so", "program": "dft", "known_error": "In our tests on ten faces, ionisation energies were on average 0.4 eV off in HSE06 and 0.8 in r²SCAN, and up to 1.1 and 1.7 too low (MgO), and seven faces' affinities 0.3 and 0.4 eV off on average, and up to 0.9 and 1.2; the surface energy is untested."}, "notes": ["The band edges are the crystal's own, and leave out the face's states in the gap.", "The cut leaves half of one plane on each side, and a face that ends in a whole plane can have very different values.", "The cut breaks 18.1 Sr–P (3.23 Å) bonds per nm², besides 18.1 Li–Sr (3.23 Å) contacts, for the two new faces together.", "The slab is bare and stoichiometric. A learned potential (PET-OMat) chose its cut and starting positions, from which r²SCAN relaxed it, with its middle held. A reconstruction may have been missed.", "The remaining notes are on the crystal's structure and ground state.", "The gap in r²SCAN is typically 20 to 30% too narrow, by our tests."], "caution": "Some of these results are doubtful; see the notes after them.", "structure": {"cell": {"a": 4.373, "c": 8.047}, "sites": [["Li", "2c", "1/3", "2/3", 0.25], ["Sr", "2a", 0, 0, 0], ["P", "2d", "1/3", "2/3", 0.75]], "relaxed_in": "r²SCAN", "starting_structure": "a calculated one from the Materials Project", "slab": {"atoms": 36, "thickness_A": 24.1, "surface_cell": {"a": 4.37, "b": 7.57, "gamma": 90.0}}}, "values": {"surface_energy_J_per_m2": 0.92, "ionisation_energy_eV": 1.59, "electron_affinity_eV": -0.16, "ionisation_energy_hse06_eV": 1.75, "electron_affinity_hse06_eV": -0.33, "gap_at_face_eV": 0.48, "empty_surface_states_below_conduction_bottom_eV": 1.26, "tensile_surface_stress_averaged_over_directions_N_per_m": -0.3, "outer_atoms_move_out_from_slab_middle_A": {"Sr": -0.41}}, "ground_state": {"method": "r²SCAN", "program": "dft", "energy_above_hull_meV_per_atom": 0, "magnetic_order": "none"}, "notes_on_the_results": {"notes": ["The ionisation energy lies outside the usual range, so it may be wrong.", "The lowest of the face's empty states lies only 1.11 eV under the vacuum level, and so may reach well outside the face.", "Another cut of this face gives 0.98 J/m²."]}, "run_times": {"this_property": ["The learned potential PET-OMat, first guess at the structure, which DFT may not use (6 atoms): 9 s on 4 vCPUs (AMD EPYC).", "The learned potential PET-OMat, screening and relaxations of candidate slabs, 3 runs (at most 128 atoms): from 25 s (1 face) to 6.3 min (13 faces) on 16 vCPUs, summing to 8.0 min.", "r²SCAN relaxation in a fixed cell, 2 runs (cell with vacuum): 9 s (24 atoms, 8 k-points, 3 steps) and 25 s (60 atoms, 4 k-points, 5 steps) on 16 vCPUs (AMD EPYC).", "r²SCAN single point, 4 runs: from 3 s (6 atoms, 105 k-points) to 48 s (60 atoms, 9 k-points, cell with vacuum) on 4 vCPUs (Intel Xeon 6975P-C), summing to 81 s.", "r²SCAN relaxation in a fixed cell, 6 runs (cell with vacuum): from 11 s (24 atoms, 12 k-points, 6 steps) to 79 s (84 atoms, 4 k-points, 5 steps) on 16 vCPUs (Intel Xeon), summing to 3.4 min.", "r²SCAN single point, 5 runs (cell with vacuum): from 14 s (36 atoms, 15 k-points) to 57 s (84 atoms, 9 k-points) on 16 vCPUs (Intel Xeon), summing to 2.4 min.", "r²SCAN single point, 7 runs: from 15 s (12 atoms, 45 k-points) to 99 s (36 atoms, 15 k-points, cell with vacuum) on 4 vCPUs (Intel Xeon), summing to 4.3 min.", "r²SCAN single point with band energies, 4 runs (cell with vacuum): from 26 s (36 atoms, 15 k-points, bands at 26 k-points) to 3.3 min (84 atoms, 9 k-points, bands at 17 k-points) on 16 vCPUs (Intel Xeon), summing to 6.5 min.", "r²SCAN single point with band energies, 2 runs (6 atoms, bands at 1 k-point): 5 s (75 k-points) and 6 s (81 k-points) on 4 vCPUs (Intel Xeon).", "HSE06 single point with band energies (6 atoms, 81 k-points, bands at 1 k-point): 11 s on 16 vCPUs (Intel Xeon).", "HSE06 single point, 4 runs (cell with vacuum): from 42 s (24 atoms, 6 k-points) to 3.1 min (60 atoms, 4 k-points) on 16 vCPUs (Intel Xeon), summing to 5.8 min.", "Together these used 7.6 vCPU-hours.", "These runs were for 4 cuts of its faces together."]}}